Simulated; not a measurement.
{"formula": "CuInO2", "space_group": "P6_3/mmc", "property": "point defect", "of": {"defect": "interstitial In"}, "method": {"name": "HSE06 supercell at one k-point, with the atoms held where r²SCAN left them after a search in PBEsol, and corrected for its size", "program": "VASP 6.6.1, with our DFT code for the band gap and the permittivities, and pydefect 0.10.1 for the correction"}, "notes": ["Charges from +3 to +1 were calculated, in a supercell of 72 atoms whose images lie 9.9 Å apart. There, at one mean-value k-point, away from Γ, VASP relaxed eight defect structures with PBEsol, and then, with r²SCAN, the best at each charge that the defect held. A relaxation stops, often at its first step in the second functional, once it is predicted to gain under 4 meV more in the first or 8 meV in the second, and that gain is counted. One that runs out of steps may have up to 50 meV left. The size correction (after Kumagai and Oba) uses a static permittivity of 6.7 to 9.0 by axis.", "Each charge's spin was chosen at a k-point that splits degenerate levels, and in PBEsol unless another came close there, so a higher one may be the true one. Only its likeliest places were calculated, so a lower one may have been missed. Only the nearest neighbours are listed, so longer bonds may be left out.", "The remaining notes are on the crystal's structure and ground state.", "r²SCAN binds monovalent Cu in oxides too weakly against divalent Cu and the metal, by about 0.1 eV for each Cu atom in our test against measurement. So it makes Cu₂O unstable against CuO and Cu, though the real one is stable.", "r²SCAN puts Cu's and Ag's filled d levels too high, so such a compound's gap is typically 0.8 to 1.5 eV too narrow, and can close."], "caution": "Some of these results are doubtful; see the notes after them.", "values": {"host_band_gap_eV": 1.68, "stable_charges": [2, 1, 0], "further_charges_may_be_stable": true, "transition_levels": [{"charges": "+2/+1", "above_valence_band_eV": 0.31, "below_conduction_band_eV": 1.37}, {"charges": "+1/0", "above_valence_band_eV": null, "below_conduction_band_eV": null}]}, "structure": {"cell": {"a": 3.307, "c": 11.545}, "sites": [["Cu", "2c", "1/3", "2/3", 0.25], ["In", "2a", 0, 0, 0], ["O", "4f", "1/3", "2/3", 0.0916]], "relaxed_in": "r²SCAN", "starting_structure": "a calculated one from the Open Quantum Materials Database"}, "ground_state": {"method": "r²SCAN", "program": "our DFT code", "energy_above_hull_meV_per_atom": 21, "magnetic_order": "none"}, "notes_on_the_results": {"notes": ["VASP then ran HSE06 on three of the defect's structures and on the perfect cell, with the atoms held. Those are the states that were stable in r²SCAN or might become so, and the hybrid hasn't tested any other charge. The valence-band top is the perfect cell's highest level, moved by r²SCAN's step from its k-point to the true top, and the gap of 1.7 eV is HSE06's by our DFT code.", "As the Fermi level rises through the gap, the defect's charge goes from +2 to +1, then 0. (+2/+1) lies 0.31 eV above the valence-band top and 1.37 eV below the conduction-band bottom. (+1/0) isn't settled: at a charge of 0, its electron might trap itself in so polar a crystal, and no distortion that would trap it was calculated. It isn't known whether the defect can turn negative.", "Counting from the valence-band top, the study from r²SCAN's energies, in the same gap, has (+2/+1) at 0.46 eV; (+1/0) not settled.", "At a charge of +2, with one unpaired electron and 65% of the atoms' spin on one In and three Cu, it has 3 Cu at 2.49 Å and 6 O at 2.60 to 2.72 Å. At a charge of +1, it has 3 Cu at 2.57 Å and 6 O at 2.63 to 2.74 Å."], "on_the_method": {"known_error": "This sort of defect wasn't checked systematically, but donors' levels deeper than 0.1 eV were 0.3 eV from measured ones on average, and anion vacancies' 0.5 eV."}}, "run_times": {"this_property": ["Our DFT code, r²SCAN single point (8 atoms, 98 k-points): 5 s on 4 vCPUs (AMD EPYC).", "Our DFT code, HSE06 single point with band energies (8 atoms, 192 k-points, bands at 2 k-points): 37 s on 16 vCPUs (AMD EPYC).", "Our DFT code, r²SCAN single point with band energies (8 atoms, 243 k-points, bands at 4 k-points): 5 s on 4 vCPUs (AMD EPYC).", "Our DFT code, r²SCAN DFPT Γ-point phonons, permittivity and Born charges with their ground state (8 atoms, 300 k-points, further k-points of its own for the field's response): 36 s on 16 vCPUs (AMD EPYC).", "pydefect, finite-size charge corrections, 14 runs: 2 to 3 s each on 4 vCPUs, summing to 31 s.", "Its runs, timed or not, include those on the perfect crystal, and the semilocal search for the defect's structures."]}}